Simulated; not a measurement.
{"formula": "CoP", "space_group": "Pnma", "property": "the elastic constants, and the bulk, shear and Young's moduli", "method": {"name": "small strains, starting from the crystal as relaxed in rev-vdW-DF2", "program": "VASP 6.6.1", "run_in": "rev-vdW-DF2", "as_run": ["VASP strained the relaxed crystal, in rev-vdW-DF2."], "in_general": "The cell is strained slightly along each independent direction, its atoms are relaxed, and the elastic constants are read from the stresses, in the ground state's own method and magnetic order. The moduli are Hill's means for a dense polycrystal at 0 K. They say how a perfect crystal gives at first, and nothing of when it yields or breaks. Our DFT code, VASP or ABINIT gives the forces and stresses, and our own scripts fit the constants to them. Outside our DFT code they also relax the atoms, and they correct VASP's stress for its cutoff."}, "notes": ["VASP strained the relaxed crystal, in rev-vdW-DF2."], "structure": {"cell": {"a": 5.057, "b": 3.263, "c": 5.523}, "sites": [["Co", "4c", 0.0002, 0.25, 0.1966], ["P", "4c", 0.1927, 0.25, 0.5831]], "relaxed_in": "rev-vdW-DF2", "starting_structure": "a measured one from the Crystallography Open Database"}, "values": {"bulk_modulus_in_GPa": 199, "shear_modulus_in_GPa": 112, "Young's_modulus_in_GPa": 283}, "notes_on_the_results": {"notes": ["Elastic constants in GPa (atoms relaxed under strains of about 2%, x along a and y in the plane of a and b): C₁₁ = 355, C₁₂ = 140, C₁₃ = 121, C₂₂ = 309, C₂₃ = 140, C₃₃ = 326, C₄₄ = 116, C₅₅ = 134, C₆₆ = 119.", "A polycrystal, by Hill's mean: bulk modulus 199 GPa, shear modulus 112 GPa, Young's modulus 283 GPa, Poisson's ratio 0.26."]}, "run_times": {"this_calculation": ["The learned potential PET-OMat, finite-difference Hessian to precondition DFT's relaxation, 6 runs (8 atoms): 11 to 12 s each on 4 vCPUs (Intel Xeon), summing to 67 s.", "VASP, rev-vdW-DF2 relaxation in a fixed cell for the elastic constants, 6 runs (8 atoms, 3,528 k-points): from 31 min to 50 min (both of those: 3 steps) on 16 vCPUs, summing to 3.9 h.", "Together these used 63 vCPU-hours."]}}